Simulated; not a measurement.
{"formula": "MgMn2(BO3)2", "space_group": "R-3", "property": "phonon spectrum", "method": {"name": "harmonic phonons by finite displacements in r²SCAN+U", "program": "The DFT code for the forces and phonopy 4.13 for the interpolation, with our own scripts for the force constants and sums", "known_error": "In our tests of r²SCAN on magnetic insulators, mostly with a U, the highest optical frequency at Γ, without any longitudinal shift, was typically 1% from the measured one and at worst 35% (17 crystals), and the entropy, which lacks the spins' part, up to 22% too low (4)."}, "notes": ["The force constants are from frozen waves at 4 distinct wavevectors, on a superlattice that is at least 9 Å across.", "The LO–TO splitting is from Born charges and ε∞ found by perturbation theory with PBEsol+U, on the crystal as relaxed in PBEsol+U, with a U of 3.9 eV on Mn, so the longitudinal modes and the highest frequency are less sure than the rest.", "The optical frequencies at Γ are without the shift of the longitudinal modes.", "On a superlattice under 10 Å across the displacements may be off by 5% or more, since it has few of the long waves on which they rest.", "The sums over the modes are given whether or not the crystal survives to each temperature, and leave out anharmonicity, thermal expansion and the spins' part.", "An instability between the calculated wavevectors could be missed, as could a weak one to a uniform strain.", "The Debye temperature is that of a Debye spectrum with the same mean frequency, and can lie far from the usual one, which rests on the sound waves.", "The dispersion's lines are in the reciprocal axes of the conventional cell, and run from Γ up to the wave that doubles the primitive cell. A point with * is interpolated, which is least sure for the lowest branches, and can make a real mode imaginary. At ζ = 0 the longitudinal modes have their shift for that direction. On a superlattice under 10 Å across, a low mode with * can be off by half or more, as one was in our test of HfVGe.", "Wavevectors q are in the reciprocal axes of the conventional cell.", "The remaining notes are on the crystal's structure and ground state.", "In our tests on oxides of divalent Mn or Ni, the gap in r²SCAN with a U was mostly too narrow, by up to 1.8 eV.", "r²SCAN+U can choose the wrong magnetic order, or give one to a crystal that really has none."], "caution": "The crystal's structure or ground state is in some doubt; see the notes after the results.", "structure": {"cell": {"a": 4.861, "c": 15.802}, "sites": [["Mg", "3a", 0, 0, 0], ["Mn", "6c", 0, 0, 0.1933], ["B", "6c", 0, 0, 0.4146], ["O", "18f", 0.0303, 0.4054, 0.2499]], "relaxed_in": "r²SCAN+U (U = 1.7 eV on Mn)", "starting_structure": "a calculated one from the Alexandria database"}, "values": {"has_imaginary_modes": false, "highest_frequency_cm-1": 1352, "optical_frequencies_at_gamma_cm-1": [134, 141, 141, 208, 212, 212, 227, 227, 286, 286, 294, 324, 324, 375, 375, 387, 414, 434, 631, 631, 638, 638, 703, 777, 922, 930, 1205, 1205, 1217, 1217], "highest_longitudinal_frequency_at_gamma_cm-1": 1352, "frequencies_at_zone_boundary_cm-1": {"q = (0, 0, 3/2)": [91, 91, 93, 93, 131, 164, 213, 213, 236, 236, 256, 282, 282, 301, 350, 350, 351, 360, 360, 436, 479, 632, 632, 636, 636, 748, 799, 921, 932, 1205, 1205, 1216, 1216], "q = (1/2, 0, 1/2)": [105, 108, 120, 127, 154, 167, 200, 202, 260, 260, 261, 267, 289, 316, 341, 367, 369, 392, 398, 400, 413, 605, 610, 639, 649, 710, 774, 917, 932, 1226, 1229, 1238, 1339], "q = (0, 1/2, 1)": [112, 113, 122, 139, 174, 182, 196, 230, 235, 245, 265, 274, 301, 309, 329, 355, 363, 387, 395, 404, 419, 604, 613, 639, 644, 721, 774, 920, 927, 1213, 1246, 1264, 1298]}, "dispersion_cm-1": {"(ζ, 0, 0)": {"ζ = 0": [0, 0, 0, 134, 141, 141, 208, 212, 227, 227, 237, 286, 294, 300, 324, 324, 375, 387, 414, 434, 467, 631, 631, 638, 643, 703, 777, 922, 930, 1205, 1205, 1217, 1352], "ζ = 3/4*": [96, 116, 124, 130, 142, 174, 197, 220, 231, 248, 257, 269, 285, 289, 335, 357, 362, 377, 400, 424, 446, 620, 622, 634, 641, 727, 780, 920, 928, 1216, 1223, 1227, 1293], "ζ = 3/2": [112, 113, 122, 139, 174, 182, 196, 230, 235, 245, 265, 274, 301, 309, 329, 355, 363, 387, 395, 404, 419, 604, 613, 639, 644, 721, 774, 920, 927, 1213, 1246, 1264, 1298]}, "(ζ, ζ, 0)": {"ζ = 0": [0, 0, 0, 134, 141, 141, 208, 212, 227, 227, 237, 286, 294, 300, 324, 324, 375, 387, 414, 434, 467, 631, 631, 638, 643, 703, 777, 922, 930, 1205, 1205, 1217, 1352], "ζ = 1/3*": [97, 114, 128, 157, 162, 172, 188, 226, 235, 260, 266, 284, 301, 308, 333, 357, 369, 384, 391, 399, 411, 620, 622, 628, 629, 715, 773, 919, 930, 1226, 1240, 1270, 1302], "ζ = 1/2": [112, 113, 122, 139, 174, 182, 196, 230, 235, 245, 265, 274, 301, 309, 329, 355, 363, 387, 395, 404, 419, 604, 613, 639, 644, 721, 774, 920, 927, 1213, 1246, 1264, 1298]}, "(0, 0, ζ)": {"ζ = 0": [0, 0, 0, 134, 141, 141, 212, 212, 227, 227, 286, 286, 292, 294, 324, 324, 375, 375, 394, 434, 454, 631, 631, 638, 638, 766, 777, 922, 930, 1205, 1205, 1217, 1217], "ζ = 3/4*": [48, 48, 104, 127, 127, 132, 213, 213, 231, 231, 277, 284, 284, 299, 335, 335, 370, 370, 370, 435, 469, 631, 631, 637, 637, 754, 791, 921, 931, 1205, 1205, 1216, 1216], "ζ = 3/2": [91, 91, 93, 93, 131, 164, 213, 213, 236, 236, 256, 282, 282, 301, 350, 350, 351, 360, 360, 436, 479, 632, 632, 636, 636, 748, 799, 921, 932, 1205, 1205, 1216, 1216]}}, "density_of_states": {"bin_width_cm-1": 100, "percent_of_modes": [3, 18, 20, 17, 7, 0, 12, 6, 0, 6, 0, 0, 10, 2]}, "mean_frequency_cm-1": 495, "mean_frequency_by_element_cm-1": {"Mg": 323, "Mn": 186, "B": 893, "O": 495}, "debye_temperature_of_the_mean_frequency_K": 950, "widest_gap_cm-1": 271, "branch_groups": [{"branches": 21, "range_cm-1": [0, 479], "kinetic_energy_percent": {"O": 52, "Mn": 28, "Mg": 14}}, {"branches": 4, "range_cm-1": [603, 649], "kinetic_energy_percent": {"O": 92}}, {"branches": 1, "range_cm-1": [703, 765], "kinetic_energy_percent": {"B": 73, "O": 26}}, {"branches": 1, "range_cm-1": [773, 799], "kinetic_energy_percent": {"B": 77, "O": 23}}, {"branches": 2, "range_cm-1": [917, 933], "kinetic_energy_percent": {"O": 99}}, {"branches": 4, "range_cm-1": [1204, 1352], "kinetic_energy_percent": {"B": 74, "O": 26}}], "zero_point_energy_meV_per_atom": 92.1, "vibrational_free_energy_meV_per_atom": {"50 K": 92, "100 K": 91, "200 K": 84, "298 K": 71, "600 K": -1, "1000 K": -148}, "vibrational_entropy_J_per_K_mol_atoms": {"50 K": 0.7, "100 K": 3.4, "200 K": 10.0, "298 K": 15.8, "600 K": 29.2, "1000 K": 40.8}, "isochoric_heat_capacity_J_per_K_mol_atoms": {"50 K": 1.9, "100 K": 6.4, "200 K": 12.7, "298 K": 16.4, "600 K": 21.5, "1000 K": 23.5}, "isochoric_specific_heat_at_298_K_J_per_g_K": 0.716, "mean_on_site_force_constant_N_per_m": {"Mg": 165, "Mn": 144, "B": 605, "O": 315}, "rms_displacement_along_one_axis_at_298_K_Å": {"Mg": 0.075, "Mn": 0.085, "B": 0.074, "O": 0.084}, "rms_displacement_along_one_axis_at_0_K_Å": {"Mg": 0.05, "Mn": 0.045, "B": 0.052, "O": 0.056}, "rms_displacement_by_axis_at_298_K_Å": {"Mg": {"c": 0.073, "perpendicular to c": 0.076}, "Mn": {"c": 0.094, "perpendicular to c": 0.08}, "B": {"c": 0.082, "perpendicular to c": 0.069}, "O": {"c": 0.099, "perpendicular to c": 0.075}}}, "ground_state": {"method": "r²SCAN+U", "program": "dft", "energy_above_hull_meV_per_atom": 8, "magnetic_order": "antiferromagnetic"}, "notes_on_the_results": {"notes": ["The zone's boundary is listed only where a wave doubles the cell. The softest mode there has 50% of its kinetic energy on O, 24% on Mn and 16% on Mg, and moves the atoms mostly perpendicular to c. Mg moves furthest.", "The forces are those of its calculated antiferromagnetic order at 0 K.", "The remaining notes are on the crystal's structure and ground state.", "The crystal's relaxation moved far from the starting structure.", "The crystal's relaxation began in space group P-1 with 11 atoms in the primitive cell, and ended within 0.03 Å of the higher symmetry of space group R-3."]}, "run_times": {"this_property": ["r²SCAN+U single point, 13 runs (11 atoms, 128 k-points, spin-polarised): 15 to 61 s each on 4 vCPUs (Intel Xeon), summing to 7.6 min.", "r²SCAN+U single point, 42 runs (22 atoms, 64 k-points, spin-polarised): 11 to 34 s each on 16 vCPUs, summing to 15 min.", "PBEsol+U single point, 2 runs (11 atoms, spin-polarised): 10 s (98 k-points) and 33 s (432 k-points) on 4 vCPUs (Intel Xeon).", "PBEsol+U relaxation (11 atoms, 98 k-points, spin-polarised, 6 steps): 9 s on 4 vCPUs (Intel Xeon).", "PBEsol+U single point with band energies (11 atoms, 432 k-points, bands at 139 k-points, spin-polarised): 16 s on 16 vCPUs (Intel Xeon).", "PBEsol+U single point with band energies, 2 runs (11 atoms, 432 k-points, spin-polarised): 21 s (bands at 41 k-points) and 34 s (bands at 7 k-points) on 4 vCPUs (Intel Xeon).", "PBEsol+U DFPT permittivity and Born charges with their ground state (11 atoms, 98 k-points, further k-points of its own for the field's response, spin-polarised): 15 s on 16 vCPUs (Intel Xeon).", "phonopy, phonon spectrum and thermal properties from given force constants (11 atoms): 9 s on 4 vCPUs (AMD EPYC).", "phonopy, phonon density of states from given force constants (11 atoms): 4 s on 4 vCPUs (AMD EPYC).", "phonopy, phonon dispersion from given force constants (11 atoms): 2 s on 4 vCPUs (AMD EPYC).", "Together these used 4.9 vCPU-hours."]}}